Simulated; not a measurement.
{"formula": "TeO2", "space_group": "Pbca", "property": "lattice thermal conductivity", "of": {"temperature_K": 600}, "method": {"name": "the phonons' Boltzmann equation with three-phonon, four-phonon and isotope scattering, and wave-like tunnelling between branches, on forces from r²SCAN+rVV10", "program": "The DFT code, phono3py 4.13 and FourPhonon 1.3, with our own scripts for the force constants", "known_error": "Our test against measurement left out runs that failed such a check."}, "notes": ["An element's sites are numbered in the order in which the structure lists them.", "Wavevectors q are in the reciprocal axes of the conventional cell.", "The values leave out spin–orbit coupling.", "The remaining notes are on the crystal's structure and ground state.", "A crystal with this formula and space group has been made, but this one began from another, predicted structure, and needn't have the same arrangement of atoms.", "The gap in r²SCAN+rVV10 is typically 20 to 30% too narrow, by our tests."], "caution": "Some of these results are doubtful; see the notes after them.", "structure": {"cell": {"a": 5.21, "b": 13.784, "c": 5.105}, "sites": [["Te", "8c", 0.1869, 0.1276, 0.0755], ["O", "8c", 0.0171, 0.2076, 0.3325], ["O", "8c", 0.1375, 0.5476, 0.3272]], "relaxed_in": "r²SCAN+rVV10", "starting_structure": "a calculated one from the Alexandria database"}, "values": {"conductivity_W_per_m_K": null}, "ground_state": {"method": "r²SCAN+rVV10", "program": "dft", "energy_above_hull_meV_per_atom": 9, "magnetic_order": "none"}, "notes_on_the_results": {"notes": ["The conductivity isn't settled, since the mesh of phonons is too coarse for it.", "The solution itself came to 2.45 W/(m K), as a mean over directions. That and the figures below may be far off, and count as no values. The force constants were fitted to the forces in 58 randomly displaced supercells, with Born charges found by perturbation theory with r²SCAN.", "By direction, the solution came to 4.68 W/(m K) along a, 1.55 along b and 1.12 along c. Across weak bonds the value is the least sure: in three layered crystals, other random supercells moved it by 11 to 24%, and the ratio of the best direction to the worst by up to 37%. The middle principal value, 1.55, may be too high, since 29% of it is tunnelling between modes, which this method overestimates across weakly bound chains or molecules.", "The heat capacity is 2.51 MJ/(m³ K). In displacements as large as classical thermal motion's, the cubic forces are 19% of the harmonic ones. The strongest bonds set that figure, which says little of a loosely held atom. Over all the modes, most of which carry little heat, the phonons' widths are on average 4.5% of their frequencies. Four-phonon collisions make 17% of the scattering of those that carry the heat.", "Half of the heat is carried by phonons below 48 cm⁻¹, and nine tenths below 281, in a spectrum that reaches 718. Half is carried by free paths of over 11 nm, in modes that hold 1.6% of the heat capacity. Half is carried by phonons that are faster than 2.2 km/s, and half by those that live longer than 5.2 ps. These medians follow whichever modes still carry the heat, so more scattering can raise them. Those figures are of the mean over directions. In the worst one, half of the heat is carried by modes that hold 0.86% of the heat capacity, and the carriers' velocities have a median component that way of 1.1 km/s, and their lifetimes a median of 5.5 ps. In the best, those are 1.0%, 2.5 km/s and 5.0 ps.", "By frequency, in steps of 50 cm⁻¹ from zero, the shares of the heat are 54, 26, 2, 3, 3, 5, 2, 1 and 2%, with 3% above 450. By branch, counted from the lowest at each wavevector, the first 6 carry 11, 10, 17, 15, 9 and 3%, and the other 66 together 35%.", "These are the 8 modes with the largest shares of the heat on this mesh of 243 wavevectors, each with its number of equivalent wavevectors, its frequency, speed and lifetime, and their joint share: branch 3 at q = (1/9, 0, 0), ×2, 38 cm⁻¹, 4.9 km/s, 31 ps, 5.7%; branch 4 at q = (1/9, 1/3, 0), ×4, 40 cm⁻¹, 4.5 km/s, 12 ps, 3.7%; branch 4 at q = (1/9, 1/3, 1/9), ×8, 42 cm⁻¹, 3.9 km/s, 9.2 ps, 3.7%; branch 3 at q = (1/9, 0, 1/9), ×4, 39 cm⁻¹, 4.6 km/s, 11 ps, 3.1%; branch 5 at q = (1/9, 1/3, 1/9), ×8, 44 cm⁻¹, 3.7 km/s, 8.3 ps, 2.3%; branch 4 at q = (1/9, 1/3, 2/9), ×8, 47 cm⁻¹, 3.4 km/s, 6.9 ps, 1.6%; branch 4 at q = (0, 1/3, 0), ×2, 29 cm⁻¹, 3.3 km/s, 14 ps, 1.4%; branch 2 at q = (1/9, 1/3, 0), ×4, 29 cm⁻¹, 2.9 km/s, 11 ps, 1.4%. The modes nearest Γ also stand for the longer waves that the mesh misses, so their shares, and those of the lowest frequencies, depend on the mesh. The four-phonon rates are sampled at random, so the lifetime and share of a mode that is scattered mostly that way can be far off.", "It would be 22% higher without four-phonon scattering, 1% higher with one isotope of each element, and 3% lower by relaxation times, which treat every collision as resisting the flow. Tunnelling between modes gives 16% of it, or 0.38 W/(m K), which is left out of the shares of the heat above. Our own correction for the longest sound waves, which phono3py's mesh samples poorly, gives 9% of the conductivity. In grains of 100 nm, whose walls scatter every phonon, it is 2.08 W/(m K), or 85% as much. Of the heat in those grains, tunnelling aside, half is carried below 53 cm⁻¹ and nine tenths below 293, and the lowest three branches carry 33%. With the bulk crystal's tunnelling, the conductivity within such a grain is 3.90 W/(m K) along a, 1.38 along b and 0.98 along c. Tunnelling isn't calculated again for the mean values without four-phonon scattering, with one isotope of each element and in grains, but is held at 0.38 W/(m K).", "By the fitted force constants, the lowest optical mode at Γ is 23 cm⁻¹, moving the atoms mostly along a, with 74% of its kinetic energy on Te and 26% on O (14% on O1 and 12% on O2); and the lowest mode of the waves that double the cell, at q = (0, 1/2, 0), is 18 cm⁻¹, moving the atoms mostly along a, with 78% of its kinetic energy on Te and 22% on O (11% on O1 and 11% on O2). Under 40 cm⁻¹ the fit can be off by tens of cm⁻¹, and can hide a weak instability.", "At 600 K its phonons are strongly damped. Heat then also shifts their frequencies, which is left out, and can change the value by a third or more.", "A separate calculation of its harmonic spectrum, by frozen waves, found no imaginary mode at its own wavevectors.", "The remaining notes are on the crystal's structure and ground state.", "The crystal lies 9 meV per atom above another structure of this formula, a measured one (COD 1530871) in space group P4_32_12, whose strongest bonds, judged by their lengths, form a three-dimensional network."]}, "run_times": {"this_property": ["Drawing of randomly displaced supercells: 2 s on 4 vCPUs (Intel Xeon).", "r²SCAN+rVV10 single point, 62 runs: from 9 s (72 atoms, 4 k-points) to 48 s (120 atoms, 2×2×2 k-mesh) on 16 vCPUs (AMD EPYC), summing to 19 min.", "r²SCAN DFPT permittivity and Born charges with their ground state (24 atoms, 32 k-points, further k-points of its own for the field's response): 25 s on 16 vCPUs (AMD EPYC).", "phono3py and FourPhonon, phonon Boltzmann transport with three-phonon scattering and randomly sampled four-phonon processes, after a fit of force constants to given forces (24 atoms, 243 three-phonon q-points): 6.7 min on 16 vCPUs (Intel Xeon).", "Together these used 6.8 vCPU-hours."]}}